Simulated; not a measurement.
{"formula": "MgMo2O7", "space_group": "P2_1/c", "property": "Seebeck coefficient against doping and temperature", "of": {"carriers": "holes"}, "method": {"name": "Boltzmann equation at a constant relaxation time, on r²SCAN's bands with spin–orbit coupling", "program": "The DFT code and BoltzTraP2 26.3.1", "known_error": "In our only tests with gaps over 1 eV in r²SCAN, on three oxides and TiCoSb, whose gaps reach 2.2 eV, it fell short of all 14 measured coefficients, typically by a third. Our checks add no k-points between the lines that a note describes, so a value can occasionally be off by several times what they show, above all where many bands cross near an edge, as in a supercell."}, "notes": ["Each mass is that of one parabolic band with as many holes and the same conductivity or Seebeck coefficient.", "The values without an axis are for grains of all orientations side by side. In so low a symmetry the axes are the conductivity's principal ones, which are found anew at each doping and temperature.", "While one sign of carrier conducts, the coefficient depends on how the relaxation time changes with energy, and not on its length. The second set of values has scattering in proportion to the density of states, which in doped crystals missed measurements by more, nearly always falling short, and sometimes had the wrong sign.", "Doping only moves the Fermi level in the static crystal's bands, which is crude at 10²¹ per cm³. Phonon drag and polarons are left out, and whether the crystal can be so doped or so heated isn't calculated.", "The remaining notes are on the crystal's structure and ground state.", "In a wide-gap oxide of Ti, V, Nb, Ta, Mo or W, the gap in r²SCAN is typically 0 to 15% below the measured edge of absorption, by our tests."], "caution": "Some of these results are doubtful; see the notes after them.", "structure": {"cell": {"a": 8.139, "b": 5.708, "c": 15.038, "beta": 114.98}, "sites": [["Mg", "4e", 0.0145, 0.1271, 0.41], ["Mo", "4e", 0.2469, 0.626, 0.3633], ["Mo", "4e", 0.2914, 0.1341, 0.1276], ["O", "4e", 0.1102, 0.6133, 0.2388], ["O", "4e", 0.1392, 0.1341, 0.5651], ["O", "4e", 0.1767, 0.6301, 0.5966], ["O", "4e", 0.1945, 0.1088, 0.9216], ["O", "4e", 0.1975, 0.6194, 0.909], ["O", "4e", 0.3533, 0.1754, 0.2495], ["O", "4e", 0.4929, 0.6273, 0.3907]], "relaxed_in": "r²SCAN", "starting_structure": "a measured one from the Crystallography Open Database"}, "values": {"net_doping_per_cm3": [1e+18, 1e+19, 1e+20, 1e+21], "seebeck_coefficient_microvolt_per_K": {"300 K": [785, 586, 388, 187], "600 K": [837, 639, 440, 242], "900 K": [870, 671, 473, 274]}, "seebeck_coefficient_with_scattering_by_density_of_states_microvolt_per_K": {"300 K": [792, 594, 396, 200], "600 K": [852, 653, 455, 257], "900 K": [878, 680, 482, 282]}, "seebeck_coefficient_by_axis_microvolt_per_K": {"best conducting": {"300 K": [794, 596, 398, 199], "600 K": [842, 644, 445, 246], "900 K": [861, 663, 464, 264]}, "second": {"300 K": [774, 575, 376, 173], "600 K": [827, 629, 430, 232], "900 K": [873, 675, 477, 280]}, "third": {"300 K": [772, 573, 374, 172], "600 K": [842, 644, 446, 250], "900 K": [904, 706, 508, 313]}}, "conductivity_over_relaxation_time_1e18_per_ohm_m_s": {"300 K": [0.0016, 0.016, 0.16, 1.5], "600 K": [0.0011, 0.011, 0.1, 0.99], "900 K": [0.00083, 0.0083, 0.082, 0.79]}, "conductivity_over_relaxation_time_by_axis_1e18_per_ohm_m_s": {"best conducting": {"300 K": [0.0026, 0.026, 0.26, 2.4], "600 K": [0.0018, 0.018, 0.18, 1.8], "900 K": [0.0014, 0.014, 0.14, 1.4]}, "second": {"300 K": [0.0018, 0.018, 0.17, 1.5], "600 K": [0.001, 0.01, 0.1, 0.93], "900 K": [0.00078, 0.0078, 0.078, 0.74]}, "third": {"300 K": [0.00051, 0.0051, 0.051, 0.44], "600 K": [0.00031, 0.0031, 0.031, 0.29], "900 K": [0.00027, 0.0027, 0.027, 0.26]}}, "fermi_level_below_the_valence_band_top_eV": {"300 K": [-0.2, -0.14, -0.08, -0.01], "600 K": [-0.43, -0.31, -0.19, -0.07], "900 K": [-0.68, -0.5, -0.32, -0.14]}, "conductivity_mass_in_electron_masses": {"300 K": [17, 17, 17, 19], "600 K": [27, 27, 27, 28], "900 K": [34, 34, 34, 36]}, "seebeck_mass_in_electron_masses": {"300 K": [9.5, 9.5, 9.4, 8.6], "600 K": [7.2, 7.2, 7.1, 6.8], "900 K": [6.1, 6.1, 6.1, 6.0]}, "highest_power_factor_over_relaxation_time_1e10_W_per_m_K2_s": {"300 K": 5.1, "600 K": 5.8, "900 K": 6.0}, "doping_at_that_power_factor_per_cm3": {"300 K": 9e+20, "600 K": 1e+21, "900 K": 1e+21}, "seebeck_coefficient_at_that_power_factor_microvolt_per_K": {"300 K": 197, "600 K": 242, "900 K": 274}, "gap_of_these_bands_eV": 4.05}, "ground_state": {"method": "r²SCAN", "program": "dft", "energy_above_hull_meV_per_atom": 6, "magnetic_order": "none"}, "notes_on_the_results": {"notes": ["The holes are so heavy that they may hop rather than move in bands, which the calculation assumes.", "The bands have a gap of 4.05 eV, against a gap of 4.05 eV without spin–orbit coupling.", "The sums count the calculated bands' states within 1.2 eV of the band edges, with BoltzTraP2's limit on the Fermi function's argument (fd._FD_XMAX) set to 60. For the second set, our script finds the mean squared velocity at each energy in bins of 0.005 meV, on up to eight randomly shifted k-meshes.", "BoltzTraP2 interpolated the bands from 819 k-points that symmetry leaves distinct, and misses further points near the edges by about 1 meV. The crystal's lattice planes lie up to 13.6 Å apart, so each k-point near a band edge was put on a line of 16 across the zone, at right angles to those planes. As a check, the sums were repeated with lines of half as many, and with a Fourier series that is smoother from one line to the next, each time with other random shifts. That changes the given tables of Seebeck coefficients and conductivities by 2% or less, with a coefficient's size taken as at least 86 μV/K and at most 500.", "The highest power factor is sought among the dopings of 10¹⁷ to 10²¹ per cm³ that give the coefficient the carriers' own sign, and leave the Fermi level within 0.5 eV of the gap. At 600 and 900 K it is still rising at one of those limits."]}, "run_times": {"this_property": ["r²SCAN+SOC single point with band energies, 9 runs (40 atoms, 18 k-points): from 59 s (bands at 25 k-points) to 7.0 min (bands at 105 k-points) on 16 vCPUs, summing to 37 min.", "BoltzTraP2, band interpolation and Boltzmann transport, 3 runs (40 atoms, 50 bands): from 29 s (415 irreducible k-points) to 47 s (819 irreducible k-points) on 4 vCPUs (AMD EPYC), summing to 1.9 min.", "Together these used 10 vCPU-hours."]}}